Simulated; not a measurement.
{"formula": "Tb2Ti2O5S2", "space_group": "I4/mmm", "property": "point defect", "of": {"defect": "N on S's site"}, "method": {"name": "HSE06 supercell at one k-point, with the atoms held where r²SCAN left them after a search in PBEsol, and corrected for its size", "program": "VASP 6.6.1, with our DFT code for the band gap and the permittivities, and pydefect 0.10.1 for the correction"}, "notes": ["Charges from +3 to −1 were calculated, in a supercell of 99 atoms whose images lie 11.3 Å apart. There, at one mean-value k-point, away from Γ, VASP relaxed 15 defect structures with PBEsol, and then, with r²SCAN, the best at each charge that the defect held. A relaxation stops, often at its first step in the second functional, once it is predicted to gain under 4 meV more in the first or 8 meV in the second, and that gain is counted. One that runs out of steps may have up to 50 meV left. The size correction (after Kumagai and Oba) uses a static permittivity of 24 to 42 by axis.", "A real Tb ion may take a hole itself, and turn tetravalent, so a state or level that has holes on other atoms may not be real.", "Only the nearest neighbours are listed, so longer bonds may be left out.", "The remaining notes are on the crystal's structure and ground state.", "Tb is calculated as trivalent, with its 4f electrons held in the core, so their moment and levels are left out. Its PAW file is pslibrary's, regenerated with an added f projector that was set by agreement with VASP.", "Tb's filled 4f level can really lie above the anions' bands, and narrow the gap greatly."], "caution": "Some of these results are doubtful; see the notes after them.", "structure": {"cell": {"a": 3.778, "c": 22.951}, "sites": [["Tb", "4e", 0, 0, 0.3339], ["Ti", "4e", 0, 0, 0.0783], ["O", "2a", 0, 0, 0], ["O", "8g", 0, 0.5, 0.099], ["S", "4e", 0, 0, 0.2046]], "relaxed_in": "r²SCAN", "starting_structure": "a measured one from the Crystallography Open Database"}, "values": {"host_band_gap_eV": 1.89, "stable_charges": null, "transition_levels": [{"charges": "+3/+2", "above_valence_band_eV": 0.5, "below_conduction_band_eV": 1.39}, {"charges": "+2/-1", "above_valence_band_eV": null, "below_conduction_band_eV": null}]}, "ground_state": {"method": "r²SCAN", "program": "our DFT code", "energy_above_hull_meV_per_atom": 0, "magnetic_order_without_4f_moments": "none"}, "notes_on_the_results": {"notes": ["VASP then ran HSE06 on five of the defect's structures and on the perfect cell, with the atoms held. Those are the states that were stable in r²SCAN or might become so, and the hybrid hasn't tested any other charge. The valence-band top is the perfect cell's highest level, moved by r²SCAN's step from its k-point to the true top, and the gap of 1.9 eV is HSE06's by our DFT code. The 4f electrons of Tb are held in the core, so any band edge, level or trapping that they would bring is left out.", "The study in r²SCAN has these doubts. The closed shell at a charge of +1 came out unstable beside a stable open one, from whose structure it wasn't started. So a lower form or spin of it may have been missed, and its energy and levels aren't settled. The hybrid ran only on its structures, so a level beside a charge of +1 isn't settled here either.", "As the Fermi level rises through the gap, the defect's charge seems to go from +3 to +2, then −1. (+3/+2) lies 0.50 eV above the valence-band top and 1.39 eV below the conduction-band bottom. (+2/−1) isn't settled, and came out 0.72 eV above the valence-band top and 1.17 eV below the conduction-band bottom. It takes more than one electron at once (negative U), and there the charge +1 lies 0.49 eV higher and 0 lies 0.51 eV higher.", "Counting from the valence-band top, the study from r²SCAN's energies, in the same gap, has (+3/+2) at 0.28 eV; (+2/−1) at 0.66 eV. Not all of that study's levels are settled.", "At a charge of −1, it has 1 Ti at 1.88 Å, 4 Tb at 2.60 Å and 4 O at 2.66 Å, where S had 5 Tb at 2.81 to 2.97 Å, 1 Ti at 2.90 Å, 4 O at 3.07 Å and 4 S at 3.39 Å (of which 1 Tb is now 3.72 Å away and 4 S are now 3.77 Å away), and lies 0.7 Å off the site. At a charge of +2, with one unpaired electron and 72% of the atoms' spin on one N, it has 3 S at 1.70 to 3.10 Å and 2 Tb at 2.46 Å, where S had 5 Tb at 2.81 to 2.97 Å, 1 Ti at 2.90 Å, 4 O at 3.07 Å and 4 S at 3.39 Å (of which 3 Tb are now 3.36 to 4.15 Å away, 1 Ti is now 3.88 Å away, 4 O are now 3.41 to 4.05 Å away and 1 S is now 3.83 Å away), and lies 1.3 Å off the site. At a charge of +3, it has 4 S at 1.82 to 3.52 Å and 3 Tb at 2.36 to 2.99 Å, where S had 5 Tb at 2.81 to 2.97 Å, 1 Ti at 2.90 Å, 4 O at 3.07 Å and 4 S at 3.39 Å (of which 2 Tb are now 4.01 to 4.05 Å away, 1 Ti is now 4.16 Å away and 4 O are now 3.55 to 4.39 Å away), and lies 1.5 Å off the site.", "The remaining notes are on the crystal's structure and ground state.", "At its size, the gap in r²SCAN is typically 20 to 40% too narrow, by our tests, and can be under half the real one."], "on_the_method": {"known_error": "Only two deep acceptors' levels were checked, which were 0.06 and 0.13 eV deeper than measured."}}, "run_times": {"this_property": ["Our DFT code, r²SCAN single point (11 atoms, 72 k-points): 11 s on 4 vCPUs (AMD EPYC).", "Our DFT code, HSE06 single point with band energies (11 atoms, 147 k-points, bands at 1 k-point): 84 s on 16 vCPUs (AMD EPYC).", "Our DFT code, r²SCAN single point with band energies (11 atoms, 144 k-points, bands at 4 k-points): 11 s on 4 vCPUs (AMD EPYC).", "Our DFT code, r²SCAN DFPT Γ-point phonons, permittivity and Born charges with their ground state (11 atoms, 128 k-points, 512-point k-mesh for the field's response in a reduced basis, 1,536-point k-mesh for the sum of the electric susceptibility): 8.1 min on 16 vCPUs (AMD EPYC).", "pydefect, finite-size charge corrections, 33 runs: 2 to 6 s each on 4 vCPUs (AMD EPYC), summing to 90 s.", "Its runs, timed or not, include those on the perfect crystal, and the semilocal search for the defect's structures."]}}